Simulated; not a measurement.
{"formula": "C9H14N4O4", "space_group": "P2_1", "property": "refractive index and optical absorption", "method": {"name": "r²SCAN+rVV10 by independent particles, moved to HSE06's gap, without excitons, local fields, phonons or spin–orbit coupling", "program": "dft", "known_error": "In our tests on three crystals of molecules or rare-gas atoms the refractive index was 6 to 9% too high, partly because their relaxed cells are denser than the measured ones."}, "notes": ["Local fields, which are strong in a molecule or a molecular ion, would lower the index most along its bonds, and can halve the birefringence, though they hardly changed a carbonate's.", "The onsets rest on HSE06's gap, which is too narrow in such crystals, and leave out excitons, which lower a real edge and so take back much of that error, or reverse it. In our two tests, that gap lay 0.3 and 0.4 eV above the measured edge of absorption.", "Coordinates of k are in the reciprocal axes of the conventional cell.", "The remaining notes are on the crystal's structure and ground state.", "In a crystal of molecules, the gap in r²SCAN+rVV10 was typically 35 to 45% narrower than by G₀W₀ in our tests."], "structure": {"cell": {"a": 8.467, "b": 7.519, "c": 8.936, "beta": 118.41}, "sites": [["C", "2a", 0.0397, -0.0028, 0.2725], ["C", "2a", 0.0705, 0.0028, 0.1223], ["C", "2a", 0.0828, 0.5104, 0.0503], ["C", "2a", 0.1248, 0.0059, 0.8489], ["C", "2a", 0.3663, 0.3547, 0.6799], ["C", "2a", 0.3724, 0.5516, 0.6379], ["C", "2a", 0.4572, 0, 0.0607], ["C", "2a", 0.4409, 0.2324, 0.5946], ["C", "2a", 0.4392, 0.6428, 0.8095], ["H", "2a", 0.0128, 0.6246, 0.7109], ["H", "2a", 0.0627, 0.3979, 0.7479], ["H", "2a", 0.0434, 0.0115, 0.6001], ["H", "2a", 0.1639, 0.9651, 0.387], ["H", "2a", 0.1817, 0.5875, 0.4035], ["H", "2a", 0.2761, 0.0067, 0.7179], ["H", "2a", 0.2274, 0.3174, 0.6428], ["H", "2a", 0.3237, 0.6784, 0.8263], ["H", "2a", 0.353, 0.2398, 0.4566], ["H", "2a", 0.4256, 0.7788, 0.3786], ["H", "2a", 0.4306, 0.5355, 0.254], ["H", "2a", 0.4689, 0.0143, 0.9456], ["H", "2a", 0.4679, 0.5682, 0.5898], ["H", "2a", 0.4801, 0.2606, 0.1753], ["O", "2a", 0.2028, 0.6202, 0.5182], ["O", "2a", 0.2386, 0.5154, 0.0704], ["O", "2a", 0.4488, 0.0523, 0.6473], ["O", "2a", 0.4685, 0.336, 0.8623], ["N", "2a", 0.0459, 0.5125, 0.1817], ["N", "2a", 0.1544, -0.0011, 0.7152], ["N", "2a", 0.2334, 0.0018, 0.1465], ["N", "2a", 0.2631, 0.0043, 0.011]], "relaxed_in": "r²SCAN+rVV10", "starting_structure": "a measured one from the Crystallography Open Database"}, "values": {"refractive_index_at_long_wavelengths": 1.69, "electronic_permittivity": 2.85, "refractive_index_at_589_nm": 1.71, "refractive_index_at_589_nm_by_polarisation": {"along b": 1.55, "nearly perpendicular to the ab plane": 1.72, "at 9° from a": 1.86}, "birefringence_at_long_wavelengths": 0.275, "birefringence_at_589_nm": 0.31, "abbe_number": 34, "onset_of_direct_absorption_at_1_per_μm_eV": 4.66, "onset_above_band_gap_eV": 0.04, "onset_of_direct_absorption_at_10_per_μm_eV": 4.81, "direct_absorption_at_589_nm_per_μm": 0, "efficiency_of_an_ideal_solar_cell_0.5_μm_thick_by_direct_absorption_percent": 0.0}, "ground_state": {"method": "r²SCAN+rVV10", "program": "dft", "energy_above_hull_meV_per_atom": 224, "magnetic_order": "none"}, "notes_on_the_results": {"notes": ["Every transition is moved up by 1.13 eV, which makes the least direct gap 4.66 eV, as in HSE06. The band gap in HSE06 is 4.62 eV, and without phonons nothing is absorbed between the two.", "The transition across r²SCAN+rVV10's least direct gap, at a point near k = (0.19, 0, 0.04), is weak: its Kane energy 2|p|²/m is 0.15 eV, as a mean over polarisations. The first transition at that point whose mean Kane energy is 1 eV or more lies 2.12 eV higher.", "Some polarisation reaches 1 per μm at 4.66 eV, and at 4.79 eV all of them do, a spread of 0.13 eV. The first polarisation lies at 7° from a and the last nearly perpendicular to the ab plane, 86° apart.", "Up to 12 eV, the mean ε₂, smoothed by 0.1 eV, has peaks of 2.1 at 5.0 eV, 2.2 at 6.3 eV, 2.9 at 6.8 eV and 1.4 at 9.2 eV.", "The remaining notes are on the crystal's structure and ground state.", "Its volume ends 8% smaller than in the measured structure from which it began. The calculation leaves out thermal and zero-point expansion."]}, "run_times": {"this_property": ["HSE06 single point with band energies (62 atoms, 20 k-points, bands at 8 k-points): 97 s on 16 vCPUs (Intel Xeon).", "r²SCAN+rVV10 single point with independent-particle optics (62 atoms, 32 k-points, 8-point k-mesh for the optics, 227 bands, k·p interpolation between the k-points): 54 s on 16 vCPUs (Intel Xeon).", "r²SCAN+rVV10 single point with independent-particle optics (62 atoms, 32 k-points, 1 k-point for the optics, 88 empty bands): 42 s on 16 vCPUs (Intel Xeon).", "Together these used 51 vCPU-minutes."]}}